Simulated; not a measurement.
{"material": "amorphous Er₀.₅Sc₀.₅O₀.₉₁N₀.₃₉ on GaAs", "family": "amorphous insulators on silicon, germanium and other cubic channels", "design": {"channel": "GaAs", "host": "Sc", "guest": "Er", "share": 0.5, "nitrogen": 0.3}, "what": "one periodic stack of amorphous Er₀.₅Sc₀.₅O₀.₉₁N₀.₃₉ and GaAs(001), with two interfaces", "formula": "Er29Ga48Sc29As40N26O60", "method": "A stack is periodic, with two abrupt interfaces on GaAs(001), and has no native oxide, interlayer, hydrogen or fixed charge. Both of the channel's faces end in Ga. The insulator has just enough extra anions to take the electrons of the faces' cut bonds. The insulator was melted and quenched between the faces by the learned potential PET-MAD, with every mass set to 25 u, under restraints that keep the channel whole, its back bonds free of anions, the anions apart and the film unpolarised. Then r²SCAN relaxed it for up to about eight steps at one k-point, with the channel's inner planes held, and lined up the two sides by the potentials at their atoms. The insulator's edges are medians over 6 cells of the glass alone, which PET-MAD quenched and r²SCAN relaxed. They are from PBE0 with 1/ε∞ of exact exchange, in one snapshot of PET-MAD's zero-point and 300 K vibrations. The channel's edges are HSE06's at r²SCAN's lattice, with the valence edge raised as spin–orbit coupling raises r²SCAN's. The code is our DFT code, but for the channel's lattice and spin–orbit shift and the glass's ε∞, which are VASP's.", "check_against_measurements": {"summary": "This method failed its check, against internal photoemission from one group on 12 channels and photoemission from seven groups on silicon. Between channels, a change in the insulator's conduction edge over the channel's valence edge was 0.68 eV off (root mean square), where 0.5 was allowed and predicting no change gives 0.70. A change of insulator was 0.69 eV off for electrons, against 0.64, and 0.87 for holes, against 0.92. Without silica, both were about twice as far off as predicting no change. Against internal photoemission, the conduction edges of insulators other than silica lay 0.5 eV too low on silicon, on average, and 0.5 eV too high on germanium. Barriers for holes were 0.7 eV too high on average, and Al₂O₃'s and HfO₂'s on silicon 0.9 to 2.3 eV too high. Nine of the alloy channels weren't compared, SiGe among them. The channel's gap, which the barrier for electrons subtracts, is unchecked, as are the density, the permittivity and the bonds.", "properties": {}}, "known_limit": "Where our DFT code holds a lanthanide's 4f shell in the core, it uses pslibrary's PAW files with an added f projector. That projector was set by agreement with VASP, so a repeat in VASP isn't wholly independent.", "caveats": ["The potential feels no long-range field, and it sets where the ions near the interface end up, and so the interface's dipole. Melting eight pairs again in r²SCAN moved their mean barriers by up to 0.7 eV, and the standard errors leave that out.", "A stack has a gap if r²SCAN gives it over 0.3 eV at its one k-point. The others are averaged in, and the mean is unsound if they are the majority.", "The learned potential treated Er as Y. DFT has Er with its 4f shell in the core, so the edges leave out any 4f levels.", "By our own rule, a cell is partly crystallised if its cations' strongest Bragg peak is over half a perfect crystal's. Glassy ones have 0.15 to 0.4 of it, and some lie between.", "The hybrid's gaps of these glasses can miss those of real films by about 2 eV either way. Silica's is 9.9 eV against a measured 8.9 (Afanas'ev and Stesmans, 2000)."], "this_stack": {"electron_barrier_ev": 1.12, "hole_barrier_ev": 1.377, "r2scan_gap_at_one_k_point_ev": 1.29}, "mean_of_all_stacks": {"electron_barrier_ev": 1.32, "hole_barrier_ev": 1.184, "percent_with_a_gap": 80.0}, "partly_crystallised": false, "strongest_bragg_peak_of_the_cations": 0.225, "mean_atom_of_the_channel_faces": {"bonds_to_insulator_anions": 1.875, "bonds_to_insulator_cations": 0.188, "bonds_along_the_face": 0.0, "share_with_under_four_bonds": 0.188}, "largest_force_left_ev_angstrom": 0.316, "quench_ps": 13.8, "structure_from_learned_potential": {"lattice_angstrom": [[11.336, 0.0, 0.0], [0.0, 11.336, 0.0], [0.0, 0.0, 32.352]], "sites_fractional": [["Ga", 0.9844, 0.9718, 0.4539], ["Ga", 0.2473, 0.256, 0.4362], ["Ga", 0.0415, 0.5398, 0.4449], ["Ga", 0.2754, 0.7017, 0.4342], ["Ga", 0.5012, 0.0453, 0.4526], ["Ga", 0.7483, 0.2257, 0.4298], ["Ga", 0.4939, 0.4669, 0.4307], ["Ga", 0.7762, 0.7654, 0.4502], ["As", 0.1162, 0.3794, 0.3956], ["As", 0.379, 0.1319, 0.3961], ["As", 0.1396, 0.869, 0.4037], ["As", 0.3941, 0.6059, 0.3856], ["As", 0.6417, 0.3721, 0.3905], ["As", 0.8868, 0.1012, 0.3945], ["As", 0.6206, 0.8817, 0.4057], ["As", 0.8878, 0.6372, 0.3993], ["Ga", 0.9971, 0.2452, 0.351], ["Ga", 0.248, 0.998, 0.3537], ["Ga", 0.008, 0.7584, 0.3536], ["Ga", 0.2443, 0.4934, 0.3483], ["Ga", 0.502, 0.2513, 0.349], ["Ga", 0.7436, 0.9909, 0.3532], ["Ga", 0.5125, 0.7614, 0.3521], ["Ga", 0.7639, 0.5129, 0.3512], ["As", 0.125, 0.125, 0.3066], ["As", 0.375, 0.375, 0.3066], ["As", 0.125, 0.625, 0.3066], ["As", 0.375, 0.875, 0.3066], ["As", 0.625, 0.125, 0.3066], ["As", 0.875, 0.375, 0.3066], ["As", 0.625, 0.625, 0.3066], ["As", 0.875, 0.875, 0.3066], ["Ga", 0.0, 0.0, 0.2628], ["Ga", 0.25, 0.25, 0.2628], ["Ga", 0.0, 0.5, 0.2628], ["Ga", 0.25, 0.75, 0.2628], ["Ga", 0.5, 0.0, 0.2628], ["Ga", 0.75, 0.25, 0.2628], ["Ga", 0.5, 0.5, 0.2628], ["Ga", 0.75, 0.75, 0.2628], ["As", 0.125, 0.375, 0.219], ["As", 0.375, 0.125, 0.219], ["As", 0.125, 0.875, 0.219], ["As", 0.375, 0.625, 0.219], ["As", 0.625, 0.375, 0.219], ["As", 0.875, 0.125, 0.219], ["As", 0.625, 0.875, 0.219], ["As", 0.875, 0.625, 0.219], ["Ga", 0.0, 0.25, 0.1752], ["Ga", 0.25, 0.0, 0.1752], ["Ga", 0.0, 0.75, 0.1752], ["Ga", 0.25, 0.5, 0.1752], ["Ga", 0.5, 0.25, 0.1752], ["Ga", 0.75, 0.0, 0.1752], ["Ga", 0.5, 0.75, 0.1752], ["Ga", 0.75, 0.5, 0.1752], ["As", 0.125, 0.125, 0.1314], ["As", 0.375, 0.375, 0.1314], ["As", 0.125, 0.625, 0.1314], ["As", 0.375, 0.875, 0.1314], ["As", 0.625, 0.125, 0.1314], ["As", 0.875, 0.375, 0.1314], ["As", 0.625, 0.625, 0.1314], ["As", 0.875, 0.875, 0.1314], ["Ga", 0.0066, 0.9951, 0.0868], ["Ga", 0.2539, 0.2498, 0.0833], ["Ga", 0.9993, 0.5073, 0.0871], ["Ga", 0.2443, 0.7536, 0.0852], ["Ga", 0.4978, 0.0017, 0.085], ["Ga", 0.7447, 0.2537, 0.0895], ["Ga", 0.4998, 0.4949, 0.0879], ["Ga", 0.7481, 0.754, 0.0876], ["As", 0.1191, 0.3834, 0.0388], ["As", 0.3865, 0.1281, 0.0342], ["As", 0.1167, 0.8707, 0.0366], ["As", 0.3678, 0.6134, 0.0421], ["As", 0.6228, 0.3712, 0.0439], ["As", 0.8788, 0.1341, 0.0485], ["As", 0.6264, 0.8787, 0.0407], ["As", 0.8767, 0.6364, 0.0445], ["Ga", 0.9449, 0.2954, 0.0054], ["Ga", 0.2335, 0.0163, 0.9966], ["Ga", 0.9387, 0.7744, 0.9868], ["Ga", 0.2413, 0.4992, 0.9909], ["Ga", 0.5472, 0.231, 0.9895], ["Ga", 0.7666, 0.0195, 0.0009], ["Ga", 0.5282, 0.7089, 0.0059], ["Ga", 0.7511, 0.5053, 0.004], ["Er", 0.2357, 0.494, 0.8833], ["N", 0.1362, 0.1248, 0.8754], ["O", 0.331, 0.0889, 0.8086], ["O", 0.6434, 0.0765, 0.7835], ["Sc", 0.9984, 0.4207, 0.6005], ["Sc", 0.2407, 0.7367, 0.5163], ["O", 0.0625, 0.3497, 0.8203], ["N", 0.274, 0.7423, 0.7118], ["Er", 0.4924, 0.1083, 0.6626], ["O", 0.6735, 0.1341, 0.9727], ["Er", 0.4251, 0.4836, 0.804], ["O", 0.0995, 0.1165, 0.7881], ["Er", 0.4908, 0.5098, 0.9449], ["O", 0.4661, 0.7431, 0.9498], ["O", 0.5991, 0.5866, 0.7221], ["O", 0.0207, 0.8873, 0.8767], ["Sc", 0.6897, 0.7227, 0.6879], ["O", 0.9343, 0.1189, 0.6459], ["O", 0.8585, 0.763, 0.5665], ["N", 0.8797, 0.1509, 0.8335], ["Er", 0.0063, 0.8858, 0.5455], ["Sc", 0.2108, 0.216, 0.8267], ["Er", 0.7109, 0.7812, 0.9475], ["Er", 0.7556, 0.2612, 0.9251], ["Sc", 0.8101, 0.9832, 0.6338], ["O", 0.1203, 0.3026, 0.6415], ["O", 0.1395, 0.1331, 0.9727], ["N", 0.4093, 0.0816, 0.5007], ["O", 0.5527, 0.7709, 0.5616], ["O", 0.8109, 0.4612, 0.7895], ["O", 0.0768, 0.6917, 0.5449], ["O", 0.3094, 0.7925, 0.8802], ["N", 0.9578, 0.2868, 0.5507], ["N", 0.8284, 0.2194, 0.7383], ["O", 0.8738, 0.3864, 0.6462], ["Sc", 0.4744, 0.0217, 0.7819], ["O", 0.4384, 0.547, 0.8833], ["O", 0.0209, 0.6837, 0.7226], ["Er", 0.3141, 0.0043, 0.8768], ["O", 0.5684, 0.3322, 0.9395], ["Sc", 0.2238, 0.076, 0.5178], ["O", 0.386, 0.7455, 0.4785], ["N", 0.694, 0.8136, 0.8807], ["N", 0.8506, 0.5107, 0.5704], ["N", 0.857, 0.0111, 0.5719], ["O", 0.9485, 0.4849, 0.4891], ["Er", 0.9734, 0.5071, 0.9311], ["N", 0.8891, 0.6886, 0.9381], ["N", 0.691, 0.0598, 0.6755], ["Sc", 0.9086, 0.7037, 0.6209], ["Sc", 0.721, 0.8276, 0.5356], ["Sc", 0.0003, 0.0165, 0.8273], ["O", 0.5559, 0.3468, 0.8141], ["O", 0.8753, 0.406, 0.8798], ["N", 0.2368, 0.9043, 0.5421], ["O", 0.2322, 0.9288, 0.9455], ["O", 0.3089, 0.7692, 0.6233], ["Sc", 0.9498, 0.4902, 0.8291], ["O", 0.0804, 0.4334, 0.7296], ["Sc", 0.9809, 0.1383, 0.5822], ["Sc", 0.6944, 0.5987, 0.7726], ["N", 0.4623, 0.4472, 0.4855], ["Er", 0.7731, 0.1024, 0.5164], ["N", 0.6391, 0.6071, 0.9782], ["N", 0.876, 0.8721, 0.4835], ["O", 0.3956, 0.329, 0.5651], ["Sc", 0.9416, 0.7952, 0.7643], ["O", 0.2009, 0.61, 0.949], ["Sc", 0.4724, 0.3979, 0.6175], ["Er", 0.4884, 0.2733, 0.8762], ["Er", 0.8809, 0.7569, 0.87], ["O", 0.9518, 0.6707, 0.8113], ["O", 0.6333, 0.9768, 0.5251], ["Er", 0.188, 0.6277, 0.6022], ["O", 0.7801, 0.6014, 0.6566], ["N", 0.1815, 0.6028, 0.469], ["O", 0.5597, 0.6322, 0.8097], ["Er", 0.0251, 0.014, 0.9323], ["Sc", 0.3727, 0.8594, 0.6771], ["N", 0.2101, 0.2696, 0.4916], ["Sc", 0.1077, 0.1266, 0.6604], ["Sc", 0.2359, 0.9385, 0.6061], ["N", 0.8606, 0.9178, 0.9686], ["O", 0.0559, 0.5874, 0.8742], ["O", 0.628, 0.1559, 0.4625], ["O", 0.7721, 0.7402, 0.7441], ["Sc", 0.2429, 0.2748, 0.5965], ["O", 0.172, 0.4378, 0.5749], ["N", 0.3756, 0.1509, 0.9104], ["O", 0.2507, 0.5985, 0.8183], ["Sc", 0.0232, 0.2486, 0.4927], ["Er", 0.789, 0.0301, 0.7395], ["Er", 0.5219, 0.6334, 0.5113], ["O", 0.1613, 0.1888, 0.7157], ["N", 0.8501, 0.3936, 0.9737], ["Sc", 0.2941, 0.7651, 0.9408], ["Er", 0.4586, 0.9444, 0.5505], ["Er", 0.2422, 0.3617, 0.6943], ["O", 0.3412, 0.6233, 0.552], ["O", 0.3179, 0.3515, 0.8458], ["Er", 0.731, 0.2687, 0.8033], ["N", 0.4169, 0.9879, 0.6189], ["O", 0.2001, 0.9658, 0.6734], ["Er", 0.1472, 0.7464, 0.8434], ["Er", 0.7775, 0.2396, 0.6718], ["O", 0.1165, 0.8662, 0.7936], ["O", 0.8163, 0.8233, 0.6567], ["O", 0.8553, 0.914, 0.805], ["O", 0.5176, 0.7449, 0.6658], ["Sc", 0.4647, 0.6806, 0.6078], ["N", 0.7155, 0.679, 0.497], ["Sc", 0.729, 0.4765, 0.6162], ["N", 0.1636, 0.1086, 0.5909], ["O", 0.5007, 0.9258, 0.8332], ["Er", 0.7028, 0.9993, 0.8452], ["O", 0.6235, 0.3336, 0.6415], ["O", 0.4155, 0.9983, 0.7218], ["N", 0.0395, 0.0665, 0.501], ["O", 0.6561, 0.1778, 0.8709], ["O", 0.6837, 0.2709, 0.5396], ["N", 0.0348, 0.5766, 0.6389], ["O", 0.569, 0.5362, 0.5929], ["Er", 0.0092, 0.2647, 0.759], ["Er", 0.9404, 0.5208, 0.6931], ["O", 0.1112, 0.3654, 0.9119], ["Sc", 0.822, 0.3795, 0.525], ["O", 0.3742, 0.5311, 0.6451], ["Er", 0.1848, 0.6024, 0.7529], ["Er", 0.2691, 0.454, 0.5146], ["Er", 0.5126, 0.7435, 0.8614], ["Sc", 0.1002, 0.8065, 0.6833], ["Sc", 0.228, 0.2349, 0.9314], ["Sc", 0.9011, 0.6268, 0.5255], ["Sc", 0.9882, 0.2502, 0.8737], ["Er", 0.5083, 0.2621, 0.5126], ["O", 0.8468, 0.2598, 0.4746], ["O", 0.3231, 0.4029, 0.9532], ["O", 0.92, 0.1703, 0.9262], ["N", 0.3392, 0.485, 0.7388], ["O", 0.0024, 0.9282, 0.7228], ["O", 0.0606, 0.8252, 0.6206], ["Er", 0.1905, 0.9969, 0.7465], ["O", 0.3657, 0.269, 0.6486], ["Sc", 0.4242, 0.6031, 0.7017]]}, "structure_after_r2scan": {"lattice_angstrom": [[11.336, 0.0, 0.0], [0.0, 11.336, 0.0], [0.0, 0.0, 32.352]], "sites_fractional": [["Ga", 0.9803, 0.9715, 0.457], ["Ga", 0.2423, 0.2609, 0.4377], ["Ga", 0.0347, 0.5392, 0.4464], ["Ga", 0.2649, 0.7041, 0.4363], ["Ga", 0.4943, 0.052, 0.4561], ["Ga", 0.7405, 0.2264, 0.4325], ["Ga", 0.4873, 0.4703, 0.4318], ["Ga", 0.7742, 0.7649, 0.4517], ["As", 0.1119, 0.3813, 0.3961], ["As", 0.3751, 0.1337, 0.3977], ["As", 0.135, 0.871, 0.4046], ["As", 0.3881, 0.6114, 0.3873], ["As", 0.6373, 0.3737, 0.3922], ["As", 0.8815, 0.1023, 0.3971], ["As", 0.6203, 0.8838, 0.4071], ["As", 0.884, 0.6368, 0.4001], ["Ga", 0.9949, 0.2436, 0.3522], ["Ga", 0.247, 0.9972, 0.3544], ["Ga", 0.0063, 0.7575, 0.3543], ["Ga", 0.2442, 0.4937, 0.3491], ["Ga", 0.5006, 0.251, 0.3502], ["Ga", 0.7431, 0.9905, 0.3539], ["Ga", 0.513, 0.7619, 0.3532], ["Ga", 0.7626, 0.512, 0.352], ["As", 0.125, 0.125, 0.3066], ["As", 0.375, 0.375, 0.3066], ["As", 0.125, 0.625, 0.3066], ["As", 0.375, 0.875, 0.3066], ["As", 0.625, 0.125, 0.3066], ["As", 0.875, 0.375, 0.3066], ["As", 0.625, 0.625, 0.3066], ["As", 0.875, 0.875, 0.3066], ["Ga", 0.0, 0.0, 0.2628], ["Ga", 0.25, 0.25, 0.2628], ["Ga", 0.0, 0.5, 0.2628], ["Ga", 0.25, 0.75, 0.2628], ["Ga", 0.5, 0.0, 0.2628], ["Ga", 0.75, 0.25, 0.2628], ["Ga", 0.5, 0.5, 0.2628], ["Ga", 0.75, 0.75, 0.2628], ["As", 0.125, 0.375, 0.219], ["As", 0.375, 0.125, 0.219], ["As", 0.125, 0.875, 0.219], ["As", 0.375, 0.625, 0.219], ["As", 0.625, 0.375, 0.219], ["As", 0.875, 0.125, 0.219], ["As", 0.625, 0.875, 0.219], ["As", 0.875, 0.625, 0.219], ["Ga", 0.0, 0.25, 0.1752], ["Ga", 0.25, 0.0, 0.1752], ["Ga", 0.0, 0.75, 0.1752], ["Ga", 0.25, 0.5, 0.1752], ["Ga", 0.5, 0.25, 0.1752], ["Ga", 0.75, 0.0, 0.1752], ["Ga", 0.5, 0.75, 0.1752], ["Ga", 0.75, 0.5, 0.1752], ["As", 0.125, 0.125, 0.1314], ["As", 0.375, 0.375, 0.1314], ["As", 0.125, 0.625, 0.1314], ["As", 0.375, 0.875, 0.1314], ["As", 0.625, 0.125, 0.1314], ["As", 0.875, 0.375, 0.1314], ["As", 0.625, 0.625, 0.1314], ["As", 0.875, 0.875, 0.1314], ["Ga", 0.0039, 0.9973, 0.0856], ["Ga", 0.2504, 0.2522, 0.0815], ["Ga", 0.9984, 0.5051, 0.0856], ["Ga", 0.2421, 0.7544, 0.0847], ["Ga", 0.4967, 0.0026, 0.0848], ["Ga", 0.7479, 0.2512, 0.0893], ["Ga", 0.4972, 0.4963, 0.0876], ["Ga", 0.7476, 0.7542, 0.0869], ["As", 0.1046, 0.3744, 0.0355], ["As", 0.3896, 0.13, 0.0338], ["As", 0.115, 0.8695, 0.0346], ["As", 0.3644, 0.6144, 0.0412], ["As", 0.6254, 0.3734, 0.0449], ["As", 0.8762, 0.1335, 0.0462], ["As", 0.6225, 0.8773, 0.0396], ["As", 0.8739, 0.6358, 0.0434], ["Ga", 0.9324, 0.2801, 0.9936], ["Ga", 0.2415, 0.0112, 0.9964], ["Ga", 0.9328, 0.7757, 0.9858], ["Ga", 0.2388, 0.4908, 0.9922], ["Ga", 0.5569, 0.2368, 0.9897], ["Ga", 0.7612, 0.0173, 0.9994], ["Ga", 0.5252, 0.7065, 0.0046], ["Ga", 0.7453, 0.5062, 0.0022], ["Er", 0.2259, 0.4974, 0.8787], ["N", 0.1173, 0.119, 0.8776], ["O", 0.3064, 0.0676, 0.8036], ["O", 0.6349, 0.0791, 0.7859], ["Sc", 0.9919, 0.425, 0.6025], ["Sc", 0.2301, 0.7407, 0.5194], ["O", 0.0309, 0.354, 0.8212], ["N", 0.2648, 0.7425, 0.7118], ["Er", 0.4898, 0.1086, 0.6649], ["O", 0.674, 0.1345, 0.9692], ["Er", 0.4111, 0.4951, 0.8007], ["O", 0.0793, 0.1254, 0.7924], ["Er", 0.477, 0.4991, 0.947], ["O", 0.4758, 0.7459, 0.9407], ["O", 0.5835, 0.5968, 0.7265], ["O", 0.0194, 0.8854, 0.8797], ["Sc", 0.6787, 0.7259, 0.6899], ["O", 0.929, 0.1288, 0.648], ["O", 0.8492, 0.7689, 0.5672], ["N", 0.8624, 0.1337, 0.8595], ["Er", 0.9938, 0.8908, 0.5487], ["Sc", 0.219, 0.2064, 0.8324], ["Er", 0.7027, 0.7792, 0.9469], ["Er", 0.7518, 0.2561, 0.9196], ["Sc", 0.8122, 0.9855, 0.637], ["O", 0.118, 0.3084, 0.6443], ["O", 0.1463, 0.122, 0.9708], ["N", 0.4007, 0.0891, 0.5037], ["O", 0.5389, 0.7744, 0.5612], ["O", 0.7861, 0.4703, 0.7944], ["O", 0.0714, 0.6963, 0.5503], ["O", 0.2995, 0.7856, 0.8783], ["N", 0.9461, 0.2924, 0.5532], ["N", 0.8233, 0.224, 0.7437], ["O", 0.8711, 0.3895, 0.6495], ["Sc", 0.4654, 0.018, 0.7832], ["O", 0.4308, 0.5098, 0.8837], ["O", 0.0091, 0.6907, 0.7251], ["Er", 0.3116, 0.9984, 0.877], ["O", 0.5654, 0.3308, 0.9379], ["Sc", 0.2152, 0.0808, 0.5213], ["O", 0.3744, 0.7502, 0.4802], ["N", 0.6918, 0.8226, 0.8807], ["N", 0.8474, 0.5207, 0.5736], ["N", 0.8467, 0.0179, 0.574], ["O", 0.9379, 0.4888, 0.4907], ["Er", 0.9618, 0.5045, 0.9315], ["N", 0.8801, 0.6836, 0.9385], ["N", 0.6898, 0.0654, 0.6772], ["Sc", 0.8985, 0.7062, 0.6213], ["Sc", 0.707, 0.8284, 0.5376], ["Sc", 0.9918, 0.0217, 0.8341], ["O", 0.5403, 0.357, 0.8076], ["O", 0.8671, 0.4092, 0.8818], ["N", 0.2315, 0.9096, 0.5447], ["O", 0.2646, 0.9332, 0.9439], ["O", 0.2969, 0.7728, 0.6244], ["Sc", 0.9296, 0.4976, 0.8311], ["O", 0.0738, 0.4385, 0.7295], ["Sc", 0.9735, 0.1432, 0.5837], ["Sc", 0.6789, 0.6137, 0.7767], ["N", 0.4511, 0.4525, 0.4864], ["Er", 0.753, 0.1173, 0.5226], ["N", 0.6289, 0.6037, 0.9764], ["N", 0.8883, 0.8541, 0.4849], ["O", 0.3905, 0.3347, 0.5672], ["Sc", 0.9295, 0.8053, 0.7668], ["O", 0.2301, 0.5971, 0.9455], ["Sc", 0.4685, 0.4001, 0.6206], ["Er", 0.4798, 0.3063, 0.872], ["Er", 0.878, 0.7615, 0.8751], ["O", 0.9324, 0.6828, 0.815], ["O", 0.6248, 0.9806, 0.5267], ["Er", 0.1872, 0.6228, 0.6046], ["O", 0.7745, 0.6013, 0.6613], ["N", 0.1729, 0.6036, 0.4717], ["O", 0.5415, 0.6434, 0.8136], ["Er", 0.0159, 0.0265, 0.9329], ["Sc", 0.3639, 0.8644, 0.6786], ["N", 0.1996, 0.2765, 0.4927], ["Sc", 0.102, 0.1307, 0.6623], ["Sc", 0.2283, 0.9427, 0.6082], ["N", 0.8536, 0.9172, 0.9658], ["O", 0.0481, 0.5921, 0.8754], ["O", 0.6195, 0.1616, 0.4661], ["O", 0.7568, 0.7548, 0.7465], ["Sc", 0.2395, 0.2788, 0.5993], ["O", 0.1658, 0.4407, 0.5767], ["N", 0.3473, 0.1786, 0.8905], ["O", 0.2358, 0.604, 0.8165], ["Sc", 0.0124, 0.2509, 0.4947], ["Er", 0.7789, 0.035, 0.7419], ["Er", 0.5073, 0.6422, 0.5104], ["O", 0.1534, 0.1932, 0.7188], ["N", 0.8347, 0.3968, 0.9706], ["Sc", 0.3025, 0.762, 0.9392], ["Er", 0.4493, 0.9497, 0.5523], ["Er", 0.2355, 0.3617, 0.6962], ["O", 0.3334, 0.6251, 0.5533], ["O", 0.3, 0.3645, 0.8354], ["Er", 0.7097, 0.2818, 0.8033], ["N", 0.4102, 0.9922, 0.6204], ["O", 0.1923, 0.969, 0.6767], ["Er", 0.1349, 0.7485, 0.8437], ["Er", 0.7747, 0.2432, 0.6757], ["O", 0.1002, 0.8709, 0.7952], ["O", 0.799, 0.8218, 0.6561], ["O", 0.8456, 0.941, 0.8029], ["O", 0.5072, 0.7475, 0.6664], ["Sc", 0.4559, 0.683, 0.6084], ["N", 0.7015, 0.6843, 0.4975], ["Sc", 0.7242, 0.4784, 0.62], ["N", 0.157, 0.1147, 0.5933], ["O", 0.4816, 0.9342, 0.8391], ["Er", 0.7018, 0.0129, 0.8474], ["O", 0.6216, 0.3358, 0.6454], ["O", 0.422, 0.0017, 0.7213], ["N", 0.0327, 0.0686, 0.5042], ["O", 0.6394, 0.2027, 0.8647], ["O", 0.6696, 0.2826, 0.5423], ["N", 0.0312, 0.5862, 0.6415], ["O", 0.5646, 0.54, 0.5983], ["Er", 0.008, 0.2748, 0.7598], ["Er", 0.9364, 0.5284, 0.6937], ["O", 0.1143, 0.3701, 0.9116], ["Sc", 0.8136, 0.3897, 0.527], ["O", 0.3618, 0.5345, 0.6444], ["Er", 0.1746, 0.6059, 0.7518], ["Er", 0.2611, 0.457, 0.5165], ["Er", 0.5095, 0.7564, 0.8652], ["Sc", 0.0875, 0.8132, 0.6843], ["Sc", 0.2269, 0.2393, 0.9329], ["Sc", 0.9005, 0.6363, 0.5263], ["Sc", 0.9877, 0.2581, 0.8766], ["Er", 0.4969, 0.2712, 0.5149], ["O", 0.8356, 0.2608, 0.4784], ["O", 0.327, 0.3791, 0.9626], ["O", 0.9327, 0.1982, 0.9407], ["N", 0.3275, 0.4904, 0.7379], ["O", 0.9884, 0.936, 0.7236], ["O", 0.0371, 0.844, 0.6231], ["Er", 0.1702, 0.0057, 0.7511], ["O", 0.3621, 0.2701, 0.652], ["Sc", 0.4117, 0.6085, 0.7013]]}, "definitions": "The barrier for holes is the channel's valence edge less the insulator's, and that for electrons is the insulator's conduction edge less the channel's. By our own rule, the glass's valence edge passes over one filled level for every 20 anions, which in oxides usually puts it 0.2 to 0.7 eV under the highest, and with nitrogen can put it further. Its conduction edge passes over up to as many empty levels that are spread over fewer than ten atoms.", "run_times": ["r²SCAN and HSE06 on the channel's crystal in our DFT code (8 atoms): 46 s on 16 vCPUs (Intel Xeon).", "melt, quench and vibrations of the glass with PET-MAD, 6 runs (106 atoms): 970 to 2,035 s each on 4 vCPUs (Intel Xeon).", "r²SCAN relaxation of the glass in our DFT code, 6 runs (106 atoms): 357 to 1,225 s each on 16 vCPUs (AMD EPYC, Intel Xeon).", "levels of the glass in our DFT code, once with HSE06 and twice with dielectric-dependent PBE0, 6 runs (106 atoms): 338 to 876 s each on 16 vCPUs (AMD EPYC, Intel Xeon).", "melt and quench of the insulator on the channel with PET-MAD, 10 runs (232 atoms): 722 to 2,014 s each on 16 vCPUs (AMD EPYC, Intel Xeon).", "r²SCAN relaxation of the stack in our DFT code, 10 runs (232 atoms): 380 to 943 s each on 16 vCPUs (AMD EPYC, Intel Xeon)."]}